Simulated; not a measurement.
{"formula": "CrNb2Se4", "space_group": "C2/m", "property": "surface energy and work function", "of": {"face": "(4 0 -1)", "terminations": ["Se, with Nb at 1.15 Å beneath it as cut", "Se, with Cr at 0.14 Å and Nb at 1.15 Å beneath it as cut"]}, "method": {"name": "r²SCAN on a slab", "program": "dft", "known_error": "In our r²SCAN tests on four faces of Fe and Ni, work functions were 0.25 to 1.0 eV too low, and Fe's mean surface energy matched measurement; other magnets' are untested."}, "notes": ["Those differ slightly, which adds to the error of any difference between the runs, and can by itself fail a check.", "The slab was started in the crystal's magnetic order, and no other was tried at the face.", "The surface stress is rough: in our test on one face of a metal, it went from 0.8 to 1.9 N/m with the mesh and the thickness.", "The moments are sizes, for each element's outermost atoms, however deep those lie. Each is within a sphere whose radius is about 0.4 of its atom's shortest bond, so a change in that bond at the face changes the value by that alone.", "The cut isn't flat, but goes round some atoms.", "The cut breaks 7.3 Cr–Se (2.60 to 2.62 Å), 4.9 Nb–Se (2.88 Å) and 2.4 Cr–Nb (3.24 Å) bonds per nm², for the two new faces together.", "The slab's two sides differ, so its energy and stress are their means, and any pair of numbers is in the order of the terminations.", "The slab is bare and stoichiometric. A learned potential (PET-OMat) chose its cut and starting positions, from which r²SCAN relaxed it, with its middle held. A reconstruction may have been missed, and no other thickness was tried.", "The remaining notes are on the crystal's structure and ground state.", "Without a U, r²SCAN can turn an insulating sulfide or selenide with moments into a metal, as r²SCAN did GaV₄S₈ in our tests, though most such metals had no gap in HSE06 either.", "r²SCAN can give a metal moments that are too large, or that the real one lacks, and can choose the wrong order.", "r²SCAN puts the magnetic metals Cr, Fe and Co too low in energy beside many of their compounds, so this crystal's energy above the hull may be too high."], "structure": {"cell": {"a": 13.767, "b": 3.517, "c": 6.366, "beta": 115.23}, "sites": [["Cr", "2a", 0, 0, 0], ["Nb", "4i", 0.2568, 0, 0.3232], ["Se", "4i", 0.1023, 0, 0.4503], ["Se", "4i", 0.3635, 0, 0.0197]], "relaxed_in": "r²SCAN", "starting_structure": "a measured one from the Crystallography Open Database", "slab": {"atoms": 28, "thickness_A": 13.7, "surface_cell": {"a": 3.52, "b": 11.74, "gamma": 98.6}}}, "values": {"mean_surface_energy_J_per_m2": 0.6, "work_function_eV": [5.14, 4.18], "mean_tensile_surface_stress_averaged_over_directions_N_per_m": 0.5, "outer_atoms_move_out_from_slab_middle_A": [{"Se": 0.0}, {"Se": 0.05}], "moment_within_spheres_of_topmost_atoms_μB": [{"Cr": 3.25}, {"Cr": 3.75}], "their_moment_within_spheres_in_the_crystal_μB": [{"Cr": 3.28}, {"Cr": 3.28}]}, "ground_state": {"method": "r²SCAN", "program": "dft", "energy_above_hull_meV_per_atom": 19, "magnetic_order": "antiferromagnetic"}, "run_times": {"this_property": ["The learned potential PET-OMat, first guess at the structure, which DFT may not use (14 atoms): 12 s on 4 vCPUs (AMD EPYC).", "The learned potential PET-OMat, screening and relaxations of candidate slabs, 3 runs (at most 96 atoms): from 58 s (1 face) to 3.7 min (15 faces) on 16 vCPUs, summing to 6.6 min.", "r²SCAN relaxation in a fixed cell, 3 runs (spin-polarised, cell with vacuum): from 49 s (28 atoms, 33 k-points, 5 steps) to 5.0 min (28 atoms, 44 k-points, 6 steps) on 16 vCPUs (AMD EPYC), summing to 8.6 min.", "r²SCAN single point, 4 runs (spin-polarised): from 58 s (28 atoms, 64 k-points, cell with vacuum) to 3.4 min (28 atoms, 440 k-points) on 16 vCPUs (AMD EPYC), summing to 8.9 min.", "r²SCAN single point (56 atoms, 40 k-points, spin-polarised, cell with vacuum): 9.2 min on 32 vCPUs (AMD EPYC).", "r²SCAN single point (28 atoms, 80 k-points, spin-polarised, cell with vacuum): 25 min on 16 vCPUs (AMD EPYC).", "Together these used 18 vCPU-hours.", "These runs were for 3 cuts of its faces together."]}}